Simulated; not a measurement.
{"formula": "Li2PmErSe4", "space_group": "P2/m", "property": "Bader charges", "method": {"name": "r²SCAN, with Bader's analysis of the density", "program": "our DFT code", "known_error": "In our tests on ten compounds of lanthanides with 4f in the core, our DFT code's charge on the lanthanide was 0.03 to 0.08 e higher than VASP's, and no other element's differed by more."}, "notes": ["A Bader charge is not an oxidation state: in a salt it's usually smaller, and in an alloy it also counts how the atoms share the space.", "Our own script averages the atoms' charges, and gives any maximum of the density on a bond between two like atoms of a non-metal or metalloid to those atoms.", "The remaining notes are on the crystal's structure and ground state.", "Pm and Er are calculated as trivalent, with their 4f electrons held in the core, so those moments and levels are left out. Their PAW files are pslibrary's, regenerated with an added f projector that was set by agreement with VASP.", "The gap in r²SCAN is typically 20 to 30% too narrow, by our tests."], "values": {"mean_charges_e": {"Li": 0.91, "Pm": 1.86, "Er": 1.9, "Se": -1.4}, "mean_basin_volumes_Å3": {"Li": 4.1, "Pm": 18.7, "Er": 15.6, "Se": 36.6}}, "structure": {"cell": {"a": 6.919, "b": 4.094, "c": 7.097, "beta": 109.98}, "sites": [["Li", "1a", 0, 0, 0], ["Li", "1f", 0, 0.5, 0.5], ["Pm", "1e", 0.5, 0.5, 0], ["Er", "1g", 0.5, 0, 0.5], ["Se", "2m", 0.245, 0, 0.74], ["Se", "2n", 0.2491, 0.5, 0.2577]], "relaxed_in": "r²SCAN", "starting_structure": "a calculated one from the Alexandria database"}, "ground_state": {"method": "r²SCAN", "program": "our DFT code", "energy_above_hull_meV_per_atom": 5, "magnetic_order_without_4f_moments": "none"}, "run_times": {"this_property": ["Our DFT code, r²SCAN single point with Bader charges (8 atoms, 224 k-points): 38 s on 4 vCPUs (AMD EPYC)."]}}